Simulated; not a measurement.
{"material": "amorphous Nb₀.₉Si₀.₁O₂.₄₅ on monolayer MoS₂", "family": "amorphous insulators on monolayer channels", "design": {"channel": "MoS2", "host": "Nb", "guest": "Si", "share": 0.1, "nitrogen": 0}, "what": "one periodic stack of amorphous Nb₀.₉Si₀.₁O₂.₄₅ and monolayer MoS₂, with two interfaces", "formula": "Mo12Nb28H8O80S24Si3", "method": "A stack is periodic, with one perfect trigonal prismatic sheet of 12 formula units between the two faces of a film of the insulator. The film was melted and quenched alone by the learned potential PET-MAD, with every mass set to 25 u, and four hydrogens on each face, which extra anions balance (two H₂O in an oxide). Restraints kept it within 21 Å, the anions apart, and each hydrogen on an anion near its face. That potential, with D3's dispersion, laid the sheet on the film and set the stack's height. Then r²SCAN+rVV10 relaxed its atoms for up to about eight steps at Γ, and r²SCAN at one other k-point lined up the sheet and the film's middle by the potentials at their atoms. The insulator's edges are medians over 6 cells of the glass alone, which PET-MAD quenched and r²SCAN relaxed. They are from PBE0 with 1/ε∞ of exact exchange, in one snapshot of PET-MAD's zero-point and 300 K vibrations. The sheet is cut from the 2H crystal, as r²SCAN+rVV10 relaxes that. Its edges are the free sheet's in HSE06, each moved as spin–orbit coupling moves r²SCAN's. The code is our DFT code, but for the crystal, the spin–orbit shifts and the glass's ε∞, which are VASP's.", "check_against_measurements": {"summary": "This method failed its check, against 20 barriers for holes by photoemission on MoS₂ and WS₂ of one or more layers. A change of insulator was 1.31 eV off (root mean square), where 0.5 was allowed and predicting no change gives 1.28. The values were 1.0 eV off, and the worst, one each of TiO₂ and ZnO, 2.5 eV. Three changes of channel on silica were 0.95 eV off, against 0.57. Six conduction edges by internal photoemission were from 0.4 eV too low to 1.4 eV too high. These figures are from before hydrogen was tethered to the anions in the melt. The channel's gap, which the barrier for electrons subtracts, is unchecked, as are the density, the permittivity and the bonds.", "properties": {}}, "caveats": ["The barriers rest on the dipoles of the film's faces, which the potential and the assumed amount of hydrogen set, and the standard errors leave that out. The potential feels no long-range field, and nothing keeps a film unpolarised. So a stack's barriers are for the film's middle, between faces whose own can differ by 2 eV. An insulator that is grown on a sheet may meet it quite differently, and its screening of the sheet's gap isn't included.", "A stack has a gap if r²SCAN gives it over 0.3 eV at its one k-point. The others are averaged in, and the mean is unsound if they are the majority.", "By our own rule, a cell is partly crystallised if its cations' strongest Bragg peak is over half a perfect crystal's. Glassy ones have 0.15 to 0.4 of it, and some lie between.", "The hybrid's gaps of these glasses can miss those of real films by about 2 eV either way. Silica's is 9.9 eV against a measured 8.9 (Afanas'ev and Stesmans, 2000).", "The quick quench leaves defects in some films, such as molecules of water, or silicon with under four anions."], "this_stack": {"electron_barrier_ev": 0.51, "hole_barrier_ev": 2.621, "r2scan_gap_at_one_k_point_ev": 1.833}, "mean_of_all_stacks": {"electron_barrier_ev": 0.365, "hole_barrier_ev": 2.767, "percent_with_a_gap": 100.0}, "partly_crystallised": false, "strongest_bragg_peak_of_the_cations": 0.266, "closest_pair_across_without_hydrogen": {"atoms": "S–O", "angstrom": 2.79}, "hydrogens_on_no_anion": 0, "oxygens_with_two_or_more_hydrogens": 1, "silicons_with_under_four_anions": 0, "quench_ps": 13.8, "structure_from_learned_potential": {"lattice_angstrom": [[11.0, 0.0, 0.0], [-5.5, 9.526, 0.0], [0.0, 0.0, 24.521]], "sites_fractional": [["Mo", 0.1679, 0.6745, 0.062], ["S", 0.8352, 0.3416, 0.999], ["S", 0.8357, 0.3414, 0.1262], ["Mo", 0.3357, 0.0107, 0.0622], ["S", 0.001, 0.6749, 0.999], ["S", 0.0021, 0.6755, 0.1252], ["Mo", 0.1681, 0.1759, 0.0622], ["S", 0.8342, 0.8419, 0.9992], ["S", 0.8366, 0.844, 0.1264], ["Mo", 0.3348, 0.5096, 0.0632], ["S", 0.0015, 0.1752, 0.9989], ["S", 0.0026, 0.1763, 0.1259], ["Mo", 0.5041, 0.8446, 0.0636], ["S", 0.1687, 0.5084, 0.999], ["S", 0.1673, 0.5087, 0.126], ["Mo", 0.5032, 0.3425, 0.0628], ["S", 0.1688, 0.0097, 0.9987], ["S", 0.1688, 0.0103, 0.1255], ["Mo", 0.6694, 0.6759, 0.0634], ["S", 0.3369, 0.3443, 0.9995], ["S", 0.3349, 0.3421, 0.1259], ["Mo", 0.8359, 0.0096, 0.0628], ["S", 0.5017, 0.6784, 0.0014], ["S", 0.5022, 0.6765, 0.127], ["Mo", 0.6697, 0.1757, 0.0628], ["S", 0.3367, 0.8431, 0.9994], ["S", 0.3348, 0.8429, 0.1246], ["Mo", 0.8352, 0.5072, 0.0629], ["S", 0.5036, 0.1766, 0.9991], ["S", 0.5024, 0.1759, 0.1261], ["Mo", 0.0019, 0.8429, 0.0622], ["S", 0.6703, 0.509, 0.0002], ["S", 0.6692, 0.5084, 0.1266], ["Mo", 0.0014, 0.3413, 0.0624], ["S", 0.6694, 0.0091, 0.9995], ["S", 0.671, 0.0111, 0.1267], ["O", 0.4016, 0.6865, 0.4033], ["O", 0.3719, 0.5299, 0.6052], ["O", 0.9771, 0.0154, 0.3032], ["O", 0.2639, 0.7272, 0.7119], ["O", 0.8904, 0.1913, 0.2657], ["O", 0.5816, 0.6048, 0.91], ["O", 0.1397, 0.165, 0.4732], ["O", 0.7439, 0.8681, 0.8632], ["O", 0.0459, 0.2362, 0.5604], ["O", 0.821, 0.2338, 0.3695], ["O", 0.9716, 0.9461, 0.5437], ["O", 0.6216, 0.1357, 0.8495], ["Nb", 0.5587, 0.6832, 0.8533], ["O", 0.716, 0.7366, 0.5765], ["O", 0.493, 0.8637, 0.7683], ["O", 0.4908, 0.7871, 0.6327], ["O", 0.1701, 0.9572, 0.7134], ["Si", 0.6421, 0.0854, 0.5249], ["Si", 0.4035, 0.9117, 0.2881], ["O", 0.6627, 0.7054, 0.3916], ["O", 0.1102, 0.2902, 0.3631], ["Nb", 0.5456, 0.2934, 0.6845], ["O", 0.689, 0.9876, 0.5555], ["Nb", 0.3627, 0.0548, 0.4061], ["O", 0.936, 0.4244, 0.5146], ["O", 0.8286, 0.6368, 0.4857], ["Nb", 0.8445, 0.2285, 0.6883], ["Nb", 0.9279, 0.165, 0.3316], ["O", 0.913, 0.3806, 0.7546], ["Nb", 0.2621, 0.8531, 0.5341], ["O", 0.3299, 0.9187, 0.82], ["Nb", 0.8099, 0.2581, 0.821], ["Nb", 0.8208, 0.8355, 0.3528], ["O", 0.5209, 0.0611, 0.2643], ["Nb", 0.6316, 0.6107, 0.7169], ["Nb", 0.301, 0.6112, 0.661], ["Nb", 0.4599, 0.2016, 0.5418], ["Nb", 0.8872, 0.7298, 0.5611], ["O", 0.1257, 0.1121, 0.6362], ["O", 0.5886, 0.4065, 0.5258], ["O", 0.7145, 0.3037, 0.6765], ["Nb", 0.0583, 0.4125, 0.562], ["O", 0.8316, 0.5467, 0.5792], ["Nb", 0.9141, 0.5595, 0.7774], ["O", 0.6969, 0.7853, 0.2952], ["Nb", 0.294, 0.7232, 0.7984], ["O", 0.3517, 0.3056, 0.5585], ["O", 0.986, 0.1891, 0.7124], ["O", 0.5148, 0.6147, 0.5108], ["O", 0.2594, 0.046, 0.5447], ["O", 0.3398, 0.7421, 0.5118], ["O", 0.701, 0.1066, 0.4636], ["Nb", 0.8816, 0.8598, 0.8215], ["O", 0.6803, 0.71, 0.7848], ["Nb", 0.2268, 0.2637, 0.4117], ["O", 0.5487, 0.1099, 0.384], ["O", 0.2684, 0.8463, 0.245], ["O", 0.4255, 0.1901, 0.4628], ["O", 0.9949, 0.8003, 0.6281], ["O", 0.4766, 0.1453, 0.7376], ["O", 0.1619, 0.5779, 0.6071], ["O", 0.0736, 0.7572, 0.53], ["O", 0.7255, 0.3513, 0.4369], ["O", 0.4435, 0.4982, 0.8184], ["O", 0.2988, 0.915, 0.3368], ["O", 0.2298, 0.5228, 0.7914], ["O", 0.972, 0.7918, 0.3597], ["O", 0.4707, 0.0191, 0.5301], ["O", 0.1794, 0.265, 0.8696], ["O", 0.1035, 0.6635, 0.8092], ["O", 0.9356, 0.3318, 0.6272], ["Nb", 0.1227, 0.1153, 0.5545], ["O", 0.4697, 0.3954, 0.7245], ["O", 0.7381, 0.523, 0.741], ["O", 0.9989, 0.8048, 0.2446], ["O", 0.0577, 0.9773, 0.8599], ["O", 0.5932, 0.4903, 0.6389], ["Nb", 0.3171, 0.4287, 0.7605], ["O", 0.748, 0.0425, 0.659], ["Nb", 0.7786, 0.4562, 0.5038], ["O", 0.9338, 0.9451, 0.7527], ["O", 0.2679, 0.8563, 0.6129], ["O", 0.8928, 0.7001, 0.8228], ["Nb", 0.0861, 0.0915, 0.7111], ["O", 0.9997, 0.6428, 0.7097], ["O", 0.826, 0.4278, 0.8411], ["Nb", 0.6736, 0.872, 0.6185], ["O", 0.4573, 0.8052, 0.3001], ["O", 0.4517, 0.6099, 0.7175], ["Nb", 0.5118, 0.6835, 0.3389], ["O", 0.4027, 0.7159, 0.8601], ["Si", 0.7024, 0.2034, 0.413], ["O", 0.6688, 0.2399, 0.5457], ["O", 0.1941, 0.4667, 0.5022], ["O", 0.2101, 0.4379, 0.6922], ["O", 0.8348, 0.9971, 0.3824], ["O", 0.2192, 0.2233, 0.7577], ["Nb", 0.1362, 0.8057, 0.6726], ["O", 0.2718, 0.143, 0.3715], ["Nb", 0.0918, 0.7812, 0.3063], ["O", 0.3638, 0.4353, 0.4315], ["O", 0.9346, 0.2228, 0.8572], ["O", 0.4257, 0.5173, 0.3128], ["Nb", 0.5007, 0.4968, 0.5737], ["O", 0.0556, 0.612, 0.308], ["Nb", 0.5079, 0.0321, 0.7887], ["Nb", 0.3668, 0.6048, 0.4723], ["O", 0.2664, 0.9086, 0.4515], ["O", 0.7183, 0.1334, 0.758], ["O", 0.4558, 0.1931, 0.6235], ["O", 0.7218, 0.7742, 0.6768], ["H", 0.6191, 0.0958, 0.271], ["H", 0.9731, 0.7497, 0.2116], ["H", 0.2761, 0.8245, 0.2072], ["H", 0.9846, 0.0055, 0.2646], ["H", 0.1295, 0.951, 0.8576], ["H", 0.1533, 0.1657, 0.8697], ["H", 0.2418, 0.31, 0.8999], ["H", 0.0354, 0.251, 0.8657]]}, "structure_after_r2scan": {"lattice_angstrom": [[11.0, 0.0, 0.0], [-5.5, 9.526, 0.0], [0.0, 0.0, 24.521]], "sites_fractional": [["Mo", 0.1261, 0.642, 0.064], ["S", 0.7933, 0.3094, 0.0006], ["S", 0.7934, 0.3089, 0.1282], ["Mo", 0.2936, 0.9773, 0.0641], ["S", 0.9593, 0.6427, 0.0006], ["S", 0.96, 0.6425, 0.1278], ["Mo", 0.127, 0.1431, 0.0643], ["S", 0.7936, 0.8095, 0.0013], ["S", 0.7944, 0.8101, 0.1287], ["Mo", 0.2932, 0.4769, 0.0649], ["S", 0.9603, 0.1428, 0.0007], ["S", 0.9609, 0.1433, 0.1283], ["Mo", 0.4612, 0.8101, 0.0648], ["S", 0.1268, 0.4758, 0.0005], ["S", 0.1261, 0.4761, 0.1282], ["Mo", 0.4608, 0.3097, 0.0646], ["S", 0.1268, 0.9766, 0.0005], ["S", 0.1273, 0.9771, 0.1282], ["Mo", 0.627, 0.6429, 0.065], ["S", 0.2941, 0.3107, 0.0007], ["S", 0.2936, 0.3097, 0.1281], ["Mo", 0.7941, 0.9764, 0.0647], ["S", 0.4595, 0.6434, 0.002], ["S", 0.4603, 0.6432, 0.1289], ["Mo", 0.6268, 0.1427, 0.0644], ["S", 0.2942, 0.8098, 0.0007], ["S", 0.2929, 0.8092, 0.1267], ["Mo", 0.793, 0.4756, 0.0647], ["S", 0.4607, 0.1435, 0.0005], ["S", 0.4602, 0.1429, 0.1281], ["Mo", 0.9606, 0.8102, 0.0646], ["S", 0.6272, 0.4762, 0.0014], ["S", 0.6269, 0.4757, 0.1286], ["Mo", 0.9602, 0.3094, 0.0644], ["S", 0.6274, 0.976, 0.0007], ["S", 0.6278, 0.977, 0.1284], ["O", 0.4145, 0.7013, 0.4035], ["O", 0.3163, 0.4855, 0.5994], ["O", 0.9878, 0.0219, 0.3055], ["O", 0.2693, 0.7234, 0.7092], ["O", 0.8781, 0.1851, 0.2707], ["O", 0.6142, 0.6398, 0.9125], ["O", 0.1627, 0.176, 0.465], ["O", 0.7754, 0.8886, 0.8571], ["O", 0.0535, 0.245, 0.5498], ["O", 0.8555, 0.2592, 0.3767], ["O", 0.9975, 0.9549, 0.5308], ["O", 0.623, 0.1442, 0.849], ["Nb", 0.588, 0.7011, 0.8521], ["O", 0.755, 0.7841, 0.5764], ["O", 0.5032, 0.8837, 0.7593], ["O", 0.4899, 0.7572, 0.6283], ["O", 0.1954, 0.9686, 0.7065], ["Si", 0.6581, 0.0997, 0.5272], ["Si", 0.4102, 0.9135, 0.2889], ["O", 0.6725, 0.7218, 0.3964], ["O", 0.1327, 0.3011, 0.3594], ["Nb", 0.5768, 0.3257, 0.6883], ["O", 0.7007, 0.0004, 0.5586], ["Nb", 0.3927, 0.0771, 0.4056], ["O", 0.9469, 0.4398, 0.5239], ["O", 0.8344, 0.6464, 0.4871], ["Nb", 0.8595, 0.2314, 0.6886], ["Nb", 0.9404, 0.1746, 0.3342], ["O", 0.9272, 0.3856, 0.7543], ["Nb", 0.2733, 0.865, 0.5297], ["O", 0.3361, 0.9188, 0.8157], ["Nb", 0.8129, 0.2686, 0.8211], ["Nb", 0.8326, 0.8474, 0.3574], ["O", 0.5281, 0.0605, 0.2636], ["Nb", 0.6333, 0.6233, 0.7167], ["Nb", 0.306, 0.6008, 0.6622], ["Nb", 0.4709, 0.2071, 0.5445], ["Nb", 0.9027, 0.7505, 0.5574], ["O", 0.1304, 0.1219, 0.6296], ["O", 0.5924, 0.4169, 0.532], ["O", 0.7282, 0.3036, 0.6752], ["Nb", 0.0815, 0.4291, 0.5631], ["O", 0.8369, 0.5651, 0.5826], ["Nb", 0.9409, 0.5718, 0.7734], ["O", 0.7102, 0.7897, 0.2982], ["Nb", 0.321, 0.7349, 0.7917], ["O", 0.3456, 0.2993, 0.5504], ["O", 0.9916, 0.182, 0.7149], ["O", 0.5214, 0.6302, 0.5197], ["O", 0.2739, 0.0521, 0.5448], ["O", 0.3598, 0.7594, 0.5111], ["O", 0.7183, 0.1215, 0.4663], ["Nb", 0.9095, 0.8726, 0.8165], ["O", 0.7026, 0.7172, 0.7837], ["Nb", 0.2562, 0.2846, 0.4066], ["O", 0.5791, 0.1334, 0.384], ["O", 0.269, 0.8486, 0.2491], ["O", 0.4506, 0.2059, 0.4634], ["O", 0.0164, 0.82, 0.6238], ["O", 0.4942, 0.1738, 0.7392], ["O", 0.1603, 0.588, 0.6141], ["O", 0.0858, 0.7559, 0.5289], ["O", 0.7453, 0.3682, 0.4427], ["O", 0.4661, 0.5094, 0.822], ["O", 0.3172, 0.9255, 0.3398], ["O", 0.2472, 0.533, 0.7957], ["O", 0.9855, 0.8094, 0.3672], ["O", 0.4869, 0.0321, 0.5317], ["O", 0.2066, 0.2924, 0.8528], ["O", 0.1174, 0.6612, 0.8041], ["O", 0.9596, 0.328, 0.6281], ["Nb", 0.1349, 0.1304, 0.5477], ["O", 0.4703, 0.4102, 0.7236], ["O", 0.7275, 0.5134, 0.7272], ["O", 0.9949, 0.785, 0.2525], ["O", 0.0904, 0.9934, 0.8508], ["O", 0.585, 0.5217, 0.6358], ["Nb", 0.3259, 0.4256, 0.7687], ["O", 0.7436, 0.0448, 0.6621], ["Nb", 0.7861, 0.4678, 0.5113], ["O", 0.9547, 0.9425, 0.7458], ["O", 0.2881, 0.8668, 0.6102], ["O", 0.9115, 0.7073, 0.8168], ["Nb", 0.104, 0.0962, 0.7056], ["O", 0.0036, 0.6511, 0.7052], ["O", 0.8217, 0.4363, 0.8349], ["Nb", 0.6778, 0.8779, 0.6198], ["O", 0.461, 0.803, 0.2991], ["O", 0.4553, 0.6245, 0.7249], ["Nb", 0.5254, 0.6916, 0.3397], ["O", 0.4369, 0.7418, 0.8527], ["Si", 0.7286, 0.2249, 0.4168], ["O", 0.6821, 0.2533, 0.5487], ["O", 0.2002, 0.4898, 0.4975], ["O", 0.2228, 0.4343, 0.6994], ["O", 0.8418, 0.0105, 0.3839], ["O", 0.2325, 0.2195, 0.7549], ["Nb", 0.1533, 0.8134, 0.6662], ["O", 0.3114, 0.17, 0.3676], ["Nb", 0.1029, 0.7896, 0.3145], ["O", 0.3842, 0.4534, 0.4359], ["O", 0.9414, 0.2369, 0.8582], ["O", 0.4397, 0.5189, 0.3199], ["Nb", 0.4797, 0.4902, 0.5728], ["O", 0.0741, 0.6247, 0.3233], ["Nb", 0.5156, 0.0481, 0.7864], ["Nb", 0.3797, 0.6197, 0.4716], ["O", 0.2864, 0.9275, 0.4506], ["O", 0.7243, 0.1433, 0.7592], ["O", 0.4803, 0.2345, 0.624], ["O", 0.7307, 0.7896, 0.6784], ["H", 0.6271, 0.0935, 0.2685], ["H", 0.9557, 0.7138, 0.2246], ["H", 0.2657, 0.8206, 0.2111], ["H", 0.9805, 0.0053, 0.2666], ["H", 0.1647, 0.9703, 0.8478], ["H", 0.1821, 0.1929, 0.8545], ["H", 0.2569, 0.3357, 0.8864], ["H", 0.0428, 0.2662, 0.8582]]}, "definitions": "The barrier for holes is the channel's valence edge less the insulator's, and that for electrons is the insulator's conduction edge less the channel's. By our own rule, the glass's valence edge passes over one filled level for every 20 anions, which in oxides usually puts it 0.2 to 0.7 eV under the highest, and with nitrogen can put it further. Its conduction edge passes over up to as many empty levels that are spread over fewer than ten atoms.", "run_times": ["r²SCAN and HSE06 on the channel in our DFT code, 2 runs (3 to 12 atoms): 8 to 30 s each on 16 vCPUs (AMD EPYC, Intel Xeon).", "melt, quench and vibrations of the glass with PET-MAD, 6 runs (100 atoms): 766 to 1,734 s each on 4 vCPUs (AMD EPYC, Intel Xeon).", "r²SCAN relaxation of the glass in our DFT code, 6 runs (100 atoms): 225 to 1,044 s each on 16 vCPUs (AMD EPYC, Intel Xeon).", "levels of the glass in our DFT code, once with HSE06 and twice with dielectric-dependent PBE0, 6 runs (100 atoms): 267 to 774 s each on 16 vCPUs (AMD EPYC, Intel Xeon).", "melt and quench of the film with PET-MAD, 16 runs (119 atoms): 1,344 to 2,400 s each on 4 vCPUs (AMD EPYC).", "relaxation of the sheet on the film with PET-MAD and D3, 16 runs (155 atoms): 226 to 376 s each on 4 vCPUs (AMD EPYC, Intel Xeon).", "r²SCAN+rVV10 relaxation of the stack in our DFT code, 16 runs (155 atoms): 56 to 129 s each on 16 vCPUs (AMD EPYC, Intel Xeon)."]}